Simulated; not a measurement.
{"formula": "Ba6Zn2P", "space_group": "P2_1/c", "property": "orbital make-up of the electronic states", "method": {"name": "r²SCAN, with Löwdin's projections of the states", "program": "our DFT code", "known_error": "In our tests on 61 crystals, our DFT code and VASP agreed within 0.05 eV on a centre and 1 point on a share nine times in ten, but another choice of orbitals often changes a share by 10 to 60% of itself, and typically moves a centre by 0.1 eV, or by 0.3 for an early metal's d and 0.7 for a metal's p."}, "notes": ["Our DFT code projects the states on free atoms' orbitals, made orthogonal by Löwdin's method, and our own script averages over energy, so counts and shares are approximate.", "A shell's centre is the mean energy of the middle 80% of its filled states, over all its element's atoms, and its marks are the means around their 10% and 90% points. Its count includes its share of the bonds, so a formally empty shell has one too.", "In our tests against measurement (in arXiv:1505.05245 and arXiv:2007.11150), r²SCAN put the d states of Zn and Cd 1.6 to 3.2 eV too high.", "Energies are from the Fermi level, and states are counted down to −17 eV. A shell may have gaps between its marks, so its centre is a mean and needn't be a level. Weight in a distant band can pull a mark far out, and the centre too.", "Densities of states are of both spins, and are converged to about 5%, except beside narrow peaks and in dips. Those at the Fermi level are averaged over about 0.1 eV, so beside a steep edge they take in its tail.", "The rest of the states lies in shells that aren't named, such as most elements' outer s, or in no orbital, as between the atoms. Most metals' empty p shells aren't projected on, so their neighbours' counts and shares take in part of that weight.", "The empty d shell of Ba is projected on for the shares, and not for the counts.", "The d shell of Ba is wide enough to take in part of the neighbours' states, so its weight at the Fermi level can be too high.", "These states are calculated without spin–orbit coupling, which would split Ba 5p."], "caution": "The crystal's structure or ground state is in some doubt; see the notes after the results.", "values": {"filled_shells": {"Ba 5p": {"electrons_per_atom": 6.0, "centre_eV": -14.48, "lower_mark_eV": -14.7, "upper_mark_eV": -14.3}, "Zn 3d": {"electrons_per_atom": 10.0, "centre_eV": -7.26, "lower_mark_eV": -7.3, "upper_mark_eV": -7.2}, "P 3p": {"electrons_per_atom": 5.0, "centre_eV": -2.09, "lower_mark_eV": -2.7, "upper_mark_eV": -1.1}}, "states_at_the_fermi_level_per_eV_per_atom": 0.69, "mean_states_per_eV_per_atom_in_ranges_from_the_fermi_level": {"−1.5 to 0 eV": 0.67, "−0.3 to 0 eV": 0.63, "0 to 0.3 eV": 0.92, "0 to 1.5 eV": 1.27}, "shares_at_the_fermi_level_percent": {"Ba 5d": 71, "P 3p": 2, "the rest": 27}, "states_at_the_fermi_level_per_eV_per_atom_of_its_element": {"Ba 5d": 0.74, "Zn 3d": 0.002, "P 3p": 0.11}}, "structure": {"cell": {"a": 7.983, "b": 8.819, "c": 14.319, "beta": 122.48}, "sites": [["Ba", "4e", 0.1064, 0.0437, 0.2422], ["Ba", "4e", 0.2406, 0.6943, 0.0675], ["Ba", "4e", 0.381, 0.1853, 0.0669], ["Zn", "4e", 0.3031, 0.0966, 0.7544], ["P", "2a", 0, 0, 0]], "relaxed_in": "r²SCAN", "starting_structure": "a calculated one from the Alexandria database"}, "ground_state": {"method": "r²SCAN", "program": "our DFT code", "energy_above_hull_meV_per_atom": 59, "magnetic_order": "ferrimagnetic"}, "notes_on_the_results": {"notes": ["Within 1.5 eV of the Fermi level the density of states, per eV and atom and averaged over about 0.1 eV, is highest (1.80) at +0.75 eV. Within 1.5 eV of the Fermi level it is lowest (0.062) at the lower end of that range.", "The remaining notes are on the crystal's structure and ground state.", "Only some starts reach its moments, and DFT often gives such a metal moments that the real one lacks, so this one's may not be real.", "In its magnetic order, a distortion shifts atoms by up to 0.02 Å, which is averaged out in the structure that is given."]}, "run_times": {"this_property": ["Our DFT code, r²SCAN single point with density of states, 2 runs (18 atoms, 60 k-points, 432-point k-mesh for the density of states, spin-polarised): 35 to 52 min each on 16 vCPUs.", "Our DFT code, r²SCAN single point with density of states, 2 runs (18 atoms, 210 k-points, 432-point k-mesh for the density of states, spin-polarised): 30 to 50 min each on 32 vCPUs (Intel Xeon).", "Our DFT code, r²SCAN single point with density of states, with its SCF unconverged, 2 runs (18 atoms, 210 k-points, 432-point k-mesh for the density of states, spin-polarised): 15 to 16 min each on 16 vCPUs (AMD EPYC).", "Together these used 74 vCPU-hours.", "Of these, the runs added for the analysis of the shells (methods run: r²SCAN) used 29 vCPU-hours.", "Of these, the runs added for the analysis of the Fermi level (methods run: r²SCAN) used 45 vCPU-hours.", "A calculation may also rest on runs that weren't added for it."]}}